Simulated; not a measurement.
{"formula": "SrMgZnF6", "space_group": "P-31c", "property": "point defect", "of": {"defect": "Zn on Sr's site"}, "method": {"name": "r²SCAN supercell at one k-point, searched from several starting structures in PBEsol, corrected for its size, and set against HSE06's band edges", "program": "VASP 6.6.1, with our DFT code for the band edges and the permittivity, and pydefect 0.10.1 for the correction"}, "notes": ["Charges from +2 to −2 were calculated, in a supercell of 72 atoms whose images lie 10.4 Å apart. There, at one mean-value k-point, away from Γ, VASP relaxed 15 defect structures with PBEsol, and then, with r²SCAN, the best at each charge that the defect held. A relaxation stops, often at its first step in the second functional, once it is predicted to gain under 4 meV more in the first or 8 meV in the second, and that gain is counted. One that runs out of steps may have up to 50 meV left. The size correction (after Kumagai and Oba) uses a static permittivity of 6.3 to 7.4 by axis.", "An electron that might trap itself beside it wasn't sought. Only the nearest neighbours are listed, so longer bonds may be left out.", "The remaining notes are on the crystal's structure and ground state.", "The gap of a halide in r²SCAN is typically 25 to 35% too narrow, by our tests."], "caution": "Some of these results are doubtful; see the notes after them.", "structure": {"cell": {"a": 5.268, "c": 10.397}, "sites": [["Sr", "2b", 0, 0, 0], ["Mg", "2c", "1/3", "2/3", 0.25], ["Zn", "2d", "2/3", "1/3", 0.25], ["F", "12i", 0.0065, 0.3696, 0.1439]], "relaxed_in": "r²SCAN", "starting_structure": "a calculated one from the Alexandria database"}, "values": {"stable_charges": null, "transition_levels": null, "formation_energy_with_fermi_level_at_valence_band_top_eV": null, "formation_energy_with_fermi_level_in_mid_gap_eV": null}, "ground_state": {"method": "r²SCAN", "program": "our DFT code", "energy_above_hull_meV_per_atom": 17, "magnetic_order": "none"}, "notes_on_the_results": {"notes": ["The band edges are HSE06's, by our DFT code, 7.9 eV apart. Aligned by the mean electrostatic potential, HSE06's valence-band top lies 1.34 eV below r²SCAN's, and its conduction-band bottom 0.42 eV above r²SCAN's, whose gap is 6.10 eV with the supercell's settings. Unless it is said below, a deep level stays put while those edges move, so its depth changes by that edge's shift.", "The defect's levels aren't settled, since at a charge of +2 a run didn't finish or didn't settle.", "The study goes on without counting those runs of the defect, so none of the numbers below is settled. That leaves no calculated state at a charge of +2, though one there may be stable. It may lie far lower, so any formation energy below may be far too high, and any charge beyond those that were calculated is a guess. As the Fermi level rises through the gap, the defect's charge goes from +1 to 0, then −1, then −2. (+1/0) lies 1.27 eV above the valence-band top and 6.59 eV below the conduction-band bottom: its hole traps itself on a single F (one with 1 Mg and 2 Zn neighbours). That comes from the closed shell's own orbital, counted from the band edge, which avoids the self-interaction that spreads such a carrier. This level moves with that edge, so HSE06's shift is no part of its depth. This study doesn't try the perfect crystal, which may trap a hole as deeply by itself. (0/−1) lies 6.80 eV above the valence-band top and 1.06 eV below the conduction-band bottom. (−1/−2) lies 7.25 eV above the valence-band top and 0.61 eV below the conduction-band bottom.", "At a charge of 0, it has 6 F at 2.19 Å, where Sr had 6 F at 2.44 Å. At a charge of −1, with one unpaired electron and 67% of the atoms' spin on one Zn, it has 6 F at 2.44 Å, where Sr had 6 F at 2.44 Å. At a charge of −2, it has 6 F at 2.66 to 2.69 Å, where Sr had 6 F at 2.44 Å. At a charge of +1 the defect has the trapped hole. 95% of its orbital is on one F. The F's bond to Mg, of 2.06 Å, lengthens by 0.24 Å, and its 2 bonds to Zn, of 2.12 to 2.19 Å, lengthen by between 0.38 and 0.47 Å.", "Formation energy, not settled: 1.20 eV with the Fermi level in mid-gap (−0.07 eV at the valence-band top and −0.47 eV at the conduction-band bottom), under the conditions of growth that favour the defect most, with chemical potentials, counted from the elements at 0 K, of 0.00 eV for Zn and −4.95 eV for Sr, in equilibrium with solid SrF₂ from the Materials Project and solid ZnF₂ from the Materials Project. Where the energy is below zero, the defect would form until it had moved the Fermi level. These energies put the crystal 17 meV per atom above its competing phases of other formulas, which is within the functional's error, so it is taken as level with them, which narrows the chemical potentials' range or fixes them.", "At a charge of +1 the defect can capture an electron from the conduction-band bottom, which frees 6.59 eV. Its luminescence isn't settled, since its levels aren't, so these numbers are only for information. The atoms then move, by 6.1 amu^½ Å in mass-weighted distance, and give 2.17 eV to phonons, so the emission peaks at 4.42 eV. Of that relaxation, 0.63 eV is the correction for the cell's size, mostly for the ions' polarisation beyond it. The motion and its forces are only those within the cell. By the forces that set off that motion, the phonons' mean energy is 35 meV, and so the Huang–Rhys factor is 63. That makes the band 0.65 eV wide at half its height in the cold, and 0.84 eV at 300 K. The two states' parabolas cross 2.3 eV up, which is the classical barrier to capture without light. Any error in HSE06's gap passes into these energies.", "At a charge of +2 at least one starting structure didn't settle, or rearranged the whole cell, and is left out."], "on_the_method": {"known_error": "This sort of defect wasn't checked systematically, but donors' levels deeper than 0.1 eV were 0.4 eV from measured ones on average, and anion vacancies' 0.6 eV; formation energies were 0.5 eV off for Schottky and Frenkel pairs, nearly all in halides, and a like calculation of neutral oxygen vacancies was 0.8 eV off."}}, "run_times": {"this_property": ["Our DFT code, r²SCAN single point (18 atoms, 48 k-points): 7 s on 4 vCPUs (Intel Xeon).", "Our DFT code, HSE06 single point with band energies (18 atoms, 32 k-points, bands at 1 k-point): 26 s on 16 vCPUs (AMD EPYC).", "Our DFT code, r²SCAN single point with band energies (18 atoms, 75 k-points, bands at 4 k-points): 9 s on 4 vCPUs (Intel Xeon).", "Our DFT code, r²SCAN DFPT Γ-point phonons, permittivity and Born charges with their ground state (18 atoms, 48 k-points, further k-points of its own for the field's response): 34 s on 16 vCPUs (AMD EPYC).", "pydefect, finite-size charge corrections, 18 runs: 2 to 5 s each on 4 vCPUs (AMD EPYC), summing to 60 s.", "Its runs, timed or not, include those on the perfect crystal, and any on an element, but not those behind its hull of competing phases."]}}